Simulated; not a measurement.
{"formula": "Zr2Ta4Ga3C3", "space_group": "C2/c", "property": "orbital make-up of the electronic states", "method": {"name": "r²SCAN, with Löwdin's projections of the states", "program": "our DFT code", "known_error": "In our tests on 61 crystals, our DFT code and VASP agreed within 0.05 eV on a centre and 1 point on a share nine times in ten, but another choice of orbitals often changes a share by 10 to 60% of itself, and typically moves a centre by 0.1 eV, or by 0.3 for an early metal's d and 0.7 for a metal's p."}, "notes": ["Our DFT code projects the states on free atoms' orbitals, made orthogonal by Löwdin's method, and our own script averages over energy, so counts and shares are approximate.", "A shell's centre is the mean energy of the middle 80% of its filled states, over all its element's atoms, and its marks are the means around their 10% and 90% points. Its count includes its share of the bonds, so a formally empty shell has one too.", "Energies are from the Fermi level, and states are counted down to −17 eV. A shell may have gaps between its marks, so its centre is a mean and needn't be a level. Weight in a distant band can pull a mark far out, and the centre too.", "Densities of states are of both spins, and are converged to about 5%, except beside narrow peaks and in dips. Those at the Fermi level are averaged over about 0.1 eV, so beside a steep edge they take in its tail.", "The rest of the states lies in shells that aren't named, such as most elements' outer s, or in no orbital, as between the atoms. Most metals' empty p shells aren't projected on, so their neighbours' counts and shares take in part of that weight.", "These states are calculated without spin–orbit coupling, which would split Ta 5d."], "values": {"filled_shells": {"Zr 4d": {"electrons_per_atom": 3.0, "centre_eV": -3.02, "lower_mark_eV": null, "upper_mark_eV": -0.6}, "Ta 5d": {"electrons_per_atom": 3.9, "centre_eV": -3.52, "lower_mark_eV": null, "upper_mark_eV": -0.8}, "Ga 4s": {"electrons_per_atom": 1.1, "centre_eV": -6.81, "lower_mark_eV": -9.3, "upper_mark_eV": -3.4}, "Ga 4p": {"electrons_per_atom": 2.3, "centre_eV": -3.28, "lower_mark_eV": -7.7, "upper_mark_eV": -1.2}, "C 2p": {"electrons_per_atom": 3.2, "centre_eV": -4.72, "lower_mark_eV": -6.3, "upper_mark_eV": -3.1}}, "states_at_the_fermi_level_per_eV_per_atom": 0.28, "mean_states_per_eV_per_atom_in_ranges_from_the_fermi_level": {"−1.5 to 0 eV": 0.33, "−0.3 to 0 eV": 0.28, "0 to 0.3 eV": 0.32, "0 to 1.5 eV": 0.43}, "shares_at_the_fermi_level_percent": {"Ta 5d": 53, "Zr 4d": 23, "Ga 4p": 13, "C 2p": 5, "Ga 4s": 2, "the rest": 4}, "states_at_the_fermi_level_per_eV_per_atom_of_its_element": {"Zr 4d": 0.39, "Ta 5d": 0.45, "Ga 4s": 0.017, "Ga 4p": 0.14, "C 2p": 0.059}}, "structure": {"cell": {"a": 9.516, "b": 5.49, "c": 14.074, "beta": 103.24}, "sites": [["Zr", "8f", 0.0456, 0.0814, 0.8967], ["Ta", "8f", 0.112, 0.4099, 0.0851], ["Ta", "8f", 0.2244, 0.4197, 0.4149], ["Ga", "4e", 0, 0.5159, 0.25], ["Ga", "8f", 0.2011, 0.1163, 0.2518], ["C", "4c", 0.25, 0.25, 0], ["C", "8f", 0.0845, 0.2531, 0.4999]], "relaxed_in": "r²SCAN", "starting_structure": "a calculated one from the Open Quantum Materials Database"}, "ground_state": {"method": "r²SCAN", "program": "our DFT code", "energy_above_hull_meV_per_atom": 0, "magnetic_order": "none"}, "notes_on_the_results": {"notes": ["Part of Zr 4d lies far down, among the s bands, which pull its lower mark down to −8.0 eV, so that isn't given as a value.", "Part of Ta 5d lies far down, among the s bands, which pull its lower mark down to −8.4 eV, so that isn't given as a value.", "Within 1.5 eV of the Fermi level the density of states, per eV and atom and averaged over about 0.1 eV, is highest (0.55) at the upper end of that range. Within 1.5 eV of the Fermi level it is lowest (0.26) at −0.10 eV."]}, "run_times": {"this_property": ["Our DFT code, r²SCAN single point with density of states (24 atoms, 8×8×8 k-mesh, 14×14×14 k-mesh for the density of states): 5.0 min on 16 vCPUs (AMD EPYC)."]}}